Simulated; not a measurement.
{"formula": "MnScInS3", "space_group": "Pnma", "property": "refractive index and optical absorption", "method": {"name": "r²SCAN by independent particles, moved to HSE06's gap, without excitons, local fields, phonons or spin–orbit coupling", "program": "dft", "known_error": "We have no test on magnets, and in our tests on 54 other crystals with direct gaps over 1.2 eV, it missed the refractive index measured below the gap by 3% on average."}, "notes": ["In a magnet one shift for all transitions is crude, and those within an ion's own shell, which colour many such crystals, are missing. Its magnetic order, with its orbitals, has less symmetry than the given structure, and so adds to any difference between polarisations. Domains, or warmth, would average that part out.", "Spin–orbit coupling, which is left out, may change the gap and this spectrum.", "The onsets share the error of HSE06's gap. In our tests on eight chalcogenides of divalent manganese, HSE06 missed the measured gap by 0.3 eV on average, and was about 1 eV too narrow in the one oxide.", "The remaining notes are on the crystal's structure and ground state.", "r²SCAN can choose the wrong magnetic order, or give one to a crystal that really has none."], "caution": "Some of these results are doubtful; see the notes after them.", "structure": {"cell": {"a": 8.94, "b": 3.739, "c": 15.248}, "sites": [["Mn", "4c", 0.2303, 0.25, 0.1369], ["Sc", "4c", 0.3436, 0.25, 0.4387], ["In", "4c", -0.0031, 0.25, 0.6644], ["S", "4c", 0.2067, 0.25, 0.2927], ["S", "4c", 0.3259, 0.25, 0.9894], ["S", "4c", 0.4569, 0.25, 0.6017]], "relaxed_in": "r²SCAN", "starting_structure": "a calculated one from the Open Quantum Materials Database"}, "values": {"refractive_index_at_long_wavelengths": 3.02, "electronic_permittivity": 9.09, "refractive_index_at_589_nm": 3.61, "refractive_index_at_589_nm_by_polarisation": {"along a": 3.83, "along b": 3.79, "along c": 3.17}, "birefringence_at_long_wavelengths": 0.215, "birefringence_at_589_nm": 0.687, "abbe_number": null, "onset_of_direct_absorption_at_1_per_μm_eV": 1.71, "onset_above_band_gap_eV": 0.26, "onset_of_direct_absorption_at_10_per_μm_eV": 2.02, "direct_absorption_at_589_nm_per_μm": 11, "efficiency_of_an_ideal_solar_cell_0.5_μm_thick_by_direct_absorption_percent": 26.3}, "ground_state": {"method": "r²SCAN", "program": "dft", "energy_above_hull_meV_per_atom": 79, "magnetic_order": "antiferromagnetic"}, "notes_on_the_results": {"notes": ["Every transition is moved up by 0.45 eV, which makes the least direct gap 1.47 eV, as in HSE06. That is also its band gap, to within 0.02 eV.", "The transition across r²SCAN's least direct gap is weak: its Kane energy 2|p|²/m is 0.03 eV, as a mean over polarisations (0.00 along a, 0.00 along b and 0.09 along c). The first transition at that point whose mean Kane energy is 1 eV or more lies 1.14 eV higher.", "Some polarisation reaches 1 per μm at 1.68 eV, and at 1.78 eV all of them do, a spread of 0.10 eV. By axis, it is first reached at 1.72 eV along a, 1.69 eV along b and 1.78 eV along c.", "Up to 8 eV, the mean ε₂, smoothed by 0.1 eV, has a peak of 9.7 at 4.5 eV.", "Light of 589 nm lies above the direct gap, so the index there is the real part of a complex one, which we haven't tested and which can change fast with the wavelength. The mean index doesn't rise from 656 nm to 486, where it is 3.74 and 3.57, so it has no Abbe number.", "Sunlight (AM1.5G) offers 30.7 mA/cm² above the band gap of 1.45 eV, of which a film 500 nm thick on a mirror, with no reflection at its front, absorbs 24.8. With only the radiative loss of a perfect absorber with that gap, a film's efficiency would be 26.3%.", "The order of its spins splits polarisations that the given structure makes alike, so the spread of the onsets is unsure, and the birefringence may owe something to that order.", "The remaining notes are on the crystal's structure and ground state.", "Without a U, the gap in r²SCAN of a compound with moments on an open d shell can be several times too narrow."]}, "run_times": {"this_property": ["HSE06 single point with band energies (48 atoms, 6 k-points, bands at 9 k-points, spin-polarised): 4.1 min on 32 vCPUs (Intel Xeon).", "PBEsol+U single point (48 atoms, 4 k-points, spin-polarised): 27 s on 4 vCPUs (Intel Xeon).", "HSE06 single point (48 atoms, 6 k-points, spin-polarised): 56 s on 32 vCPUs (Intel Xeon).", "r²SCAN single point with independent-particle optics (48 atoms, 40 k-points, 500 bands, k·p interpolation between the k-points, spin-polarised): 10 min on 16 vCPUs (Intel Xeon).", "r²SCAN single point with independent-particle optics (48 atoms, 40 k-points, 1 k-point for the optics, 147 empty bands, spin-polarised): 3.1 min on 16 vCPUs (Intel Xeon).", "Together these used 6.3 vCPU-hours."]}}